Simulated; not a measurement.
{"formula": "Ba2Ni3N2", "space_group": "Aea2", "property": "relaxed structure and formation energy", "method": {"name": "r²SCAN", "program": "dft", "known_error": "On magnetic metals in our tests, it missed measured formation enthalpies by 0.08 eV per atom and volumes by 2% on average. Its competing phases and elements may have used any of our builds. Put on one zero, their energies agreed within 0.13 meV per atom in nine of ten, but about one magnetic run in fifty ended in another state."}, "notes": ["A learned potential took the relaxation's first steps, and DFT finished it. No distortion of lower symmetry was looked for, except any that an order of spins or orbitals brings, so the crystal may be unstable against one.", "In our tests the cohesive energies of 22 transition metals missed by 0.4 eV per atom on average, and a compound carries its elements' errors in proportion.", "The states at the Fermi level are averaged over about 0.1 eV.", "A label such as Ni1 counts that element's sites, in the structure's order.", "The formation energy is relative to bcc Ba, ferromagnetic fcc Ni and N₂ molecules.", "Our list of phases has no other structure of this formula, so none was compared."], "caution": "Some of these results are doubtful; see the notes after them.", "structure": {"cell": {"a": 7.375, "b": 10.341, "c": 7.072}, "sites": [["Ba", "8b", 0.0904, 0.1687, 0], ["Ni", "4a", 0, 0, 0.4884], ["Ni", "8b", 0.2477, 0.4255, 0.7502], ["N", "8b", 0.2292, 0.4275, 0.0007]], "relaxed_in": "r²SCAN", "before_relaxation": {"source": "a calculated one from the Materials Project", "space_group": "Aea2", "cell": {"a": 7.433, "b": 10.447, "c": 7.053}, "sites": [["Ba", "8b", 0.0909, 0.1678, 0], ["Ni", "4a", 0, 0, 0.4734], ["Ni", "8b", 0.2422, 0.4235, 0.7531], ["N", "8b", 0.2226, 0.426, 0.0053]]}}, "values": {"formation_energy_eV_per_atom": -0.491, "energy_above_hull_meV_per_atom": 18, "cohesive_energy_eV_per_atom": 4.44, "band_gap_eV": 0.0, "states_at_fermi_level_per_eV_per_atom": 0.37, "unenhanced_sommerfeld_coefficient_mJ_per_K2_per_mol_of_atoms": 0.87, "density_g_per_cm3": 5.9, "volume_Å3_per_atom": 19.26, "magnetic_order": "ferromagnetic", "kind_of_order_is_decided_in_this_method": false, "net_moment_μB_per_formula_unit": 1.18, "dimensions_of_bonding": 3, "is_polar": true, "nearest_neighbours_Å": {"Ni–N": 1.77, "Ba–N": 2.83}, "neighbours": {"Ba": "3 N (1 at 2.83, 1 at 2.84 and 1 at 2.87 Å) and 8 Ni at 3.21 to 3.49 Å", "Ni1": "2 N at 1.85 Å (175° apart), 4 Ni (2 at 2.60 and 2 at 2.74 Å) and 4 Ba at 3.49 Å", "Ni2": "2 N at 1.77 and 1.78 Å (178° apart), 2 Ni at 2.60 and 2.74 Å and 6 Ba at 3.21 to 3.41 Å", "N": "3 Ni (1 at 1.77, 1 at 1.78 and 1 at 1.85 Å) and 3 Ba (1 at 2.83, 1 at 2.84 and 1 at 2.87 Å) [NNi₃Ba₃ octahedron, angles 82 to 98°]"}, "shortest_distances_of_other_pairs_Å": {"Ba–Ba": 3.73}, "lowest_mixture_of_other_formulas": [{"formula": "BaNiN", "space_group": "Pnma", "share_of_atoms": 0.857, "formation_energy_eV_per_atom": -0.594, "structure_is_from": "the Materials Project"}, {"formula": "Ni", "share_of_atoms": 0.143}], "energy_above_that_mixture_meV_per_atom": 18}, "notes_on_the_results": {"notes": ["The hull is built from a list of measured and predicted phases of these elements, in the same method. Most of those were relaxed by a learned potential and then loosely by DFT, which in a few left the potential's cell as it was. Where a further search of such a phase's structure and magnetic order ended lower and lowers the hull, that result counts.", "Through its 3 N, Ba shares an edge with 1 Ba, and corners with 4 Ba (Ba–N–Ba 90 to 173°). That count leaves out Ni.", "The magnetic order is undecided, since the lowest states are too close to rank with confidence. DFT often gives a metal weak moments that the real one lacks, so this one's may not be real.", "Without a U, r²SCAN may turn an insulating nitride with moments into a metal: in our tests HSE06 opened a gap of over 0.3 eV in 12 of 40 such metals."]}, "run_times": {"relaxation_and_ground_state": ["r²SCAN single point, 7 runs (spin-polarised): from 7 s (14 atoms, 45 k-points) to 40 s (14 atoms, 128 k-points, light settings) on 16 vCPUs, summing to 2.6 min.", "r²SCAN single point, 10 runs (light settings): from 31 s to 3.8 min (both of those: 14 atoms, 128 k-points, spin-polarised) on 4 vCPUs, summing to 14 min.", "r²SCAN relaxation, 3 runs (spin-polarised): from 55 s (14 atoms, 144 k-points, 4 steps) to 2.9 min (28 atoms, 180 k-points, 5 steps) on 16 vCPUs, summing to 4.9 min.", "r²SCAN relaxation (14 atoms, 360 k-points, spin-polarised, 3 steps): 5 s on one H100 GPU.", "r²SCAN single point (14 atoms, 128 k-points, spin-polarised, light settings): 9.3 min on 4 vCPUs (Intel Xeon 6975P-C).", "r²SCAN single point, 2 runs (14 atoms, 128 k-points, spin-polarised, light settings): 19 to 35 s each on one H100 GPU.", "r²SCAN single point, with its SCF unconverged (14 atoms, 128 k-points, spin-polarised, light settings): 12 min on 4 vCPUs (AMD EPYC 9R45).", "r²SCAN single point with band energies (14 atoms, 360 k-points, bands at 172 k-points, spin-polarised): 5 s on one H100 GPU.", "Together these used 4.4 vCPU-hours and 64 s of an H100."]}}